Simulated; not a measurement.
{"material": "Y₃Au₂ on AlP(001)", "family": "metallic compounds on III–V and II–VI semiconductors", "design": {"semiconductor": "AlP", "face": "(001)", "contact": "Y3Au2"}, "name": "Y₃Au₂ on AlP(001)", "semiconductor": "AlP", "semiconductor_face": "(001)", "contact": "Y3Au2", "contact_structure": "relaxed from COD 2018283", "contact_space_group": "P4/mbm", "spin": "none, so any magnetic order is left out", "terminating_element": null, "segregated_element": null, "method": "Periodic cells of alternating semiconductor and contact, each with two interfaces and its own orientation of the contact, which takes the strain. The learned potential PET-MAD chose each cell's endings and arrangement. Our DFT code then relaxed all but the semiconductor's middle in r²SCAN (PAW, 480 eV). A barrier joins r²SCAN's Fermi level to the bulk's HSE06 band edges through the electrostatic potential in that middle, with spin–orbit coupling in the valence edge. It and the interface energy are means of the cell's two interfaces. The interface energy is against the bulk semiconductor and the strained contact, whose strain energy is the learned potential's, at the chemical potentials given, which are in the middle of any range that is left free, and against the pure element for any added atoms. That with no reservoir has each cell at the potentials that favour it least, of those that the two crystals allow. A relaxation has settled once its forces are under 0.12 eV/Å and the next step promises under 0.03 eV, or once they are under 0.35 eV/Å and two steps have gained under 0.03 eV.", "check_against_measurements": {"summary": "This method failed its comparison with measurements on such contacts. Against 47 published barriers of cleanly laid contacts on III–V crystals, nearly all pure metals and two on an antimony-covered face, it was 0.30 eV off (root mean square), and 0.19 eV too low on average. The difference between two contacts on one crystal was 0.22 eV off, which is worse than the 0.17 eV of predicting none, though the difference between two semiconductors under one metal did beat that. These compounds, the ordered alloys and interface energies are unchecked. So these values are this method's, and aren't known to be a real contact's.", "properties": {}}, "notes": ["every interface is clean and at 0 K; the search lets the outer 3 to 4 Å of each crystal mix, which for a reactive metal can take up most or all of the contact, as that may be only 11 Å thick", "the search is short and can miss the lowest arrangement, and the barriers have no image lowering or band bending", "the k-mesh is shifted to leave out the zone's centre, so states at a band's very edge aren't sampled; a negative barrier means that the Fermi level lies in the band, and its size is rough", "VASP supplied the band edges' small steps from the k-mesh to the true extrema, and the spin–orbit shift"], "caution": "Some of these results are doubtful; see the notes after them.", "electron_barrier_eV": 0.09, "hole_barrier_eV": 2.16, "hse06_band_gap_eV": 2.26, "interface_energy_J_per_m2": -0.61, "interface_energy_with_no_reservoir_J_per_m2": 0.12, "values_are": "means over the cells", "cells_without_a_result": 0, "barrier_standard_error_eV": 0.08, "barrier_standard_error_is": "from the 0.14 eV by which such a contact's cells usually scatter", "chemical_potentials_against_the_elements_eV": {"Al": -0.75, "P": -0.75, "Y": -0.65, "Au": -0.98}, "cells": [{"contact_face": "(001)", "contact_strains_percent": [-4.8, -4.8], "area_angstrom2": 59.9, "formula": "Al32Au12P39Y22", "electron_barrier_eV": -0.03, "hole_barrier_eV": 2.29, "interface_energy_J_per_m2": -0.67, "k_mesh": [4, 4, 1], "largest_force_eV_per_angstrom": 0.073, "relaxation_settled": true, "thickest_mixed_layer_angstrom": 2.3, "contact_atoms": 34, "contact_atoms_over_3.6_angstrom_from_the_semiconductors": 12, "structure_from_the_learned_potential": {"lattice_angstrom": [[7.738, 0.0, 0.0], [0.0, 7.738, 0.0], [3.196, -3.619, 38.129]], "species": ["Au", "Au", "Au", "Au", "Y", "Y", "P", "Y", "Y", "Y", "P", "Y", "P", "P", "P", "Al", "Al", "Al", "Al", "P", "P", "P", "P", "Al", "Al", "Al", "Al", "P", "P", "P", "P", "Al", "Al", "Al", "Al", "P", "P", "P", "P", "Al", "Al", "Al", "Al", "P", "P", "P", "P", "Al", "Al", "Al", "Al", "P", "P", "P", "P", "Al", "Al", "Al", "Al", "P", "P", "P", "P", "Al", "Al", "Al", "Al", "P", "P", "P", "P", "Al", "Al", "Al", "Al", "P", "P", "P", "P", "Y", "Y", "Y", "Y", "P", "P", "Y", "Y", "Au", "Au", "Au", "Au", "Y", "Y", "Y", "Y", "Au", "Au", "Au", "Au", "Y", "Y", "Y", "Y", "Y", "Y"], "cartesian_positions_angstrom": [[6.633, 4.632, -14.133], [0.789, 6.55, -13.914], [2.518, 2.634, -14.041], [4.604, 0.501, -14.132], [3.778, 5.507, -13.841], [7.536, 1.79, -13.946], [4.97, 2.903, -13.367], [2.03, 0.095, -11.663], [1.867, 3.855, -11.445], [5.783, 7.722, -11.531], [3.836, 5.845, -10.542], [5.831, 3.894, -11.089], [0.018, 1.888, -10.466], [0.047, 5.892, -10.411], [3.852, 1.906, -10.298], [1.932, 5.852, -8.912], [1.951, 1.892, -8.856], [5.774, 1.86, -8.842], [5.877, 5.895, -8.868], [5.812, 3.882, -7.592], [1.93, 3.885, -7.577], [5.806, 7.736, -7.451], [1.933, 7.726, -7.495], [3.864, 3.872, -6.166], [3.85, -0.0, -6.104], [0.008, 3.876, -6.159], [0.02, -0.004, -6.104], [3.869, 5.804, -4.788], [3.869, 1.935, -4.788], [0.0, 5.804, -4.788], [0.0, 1.935, -4.788], [5.804, 1.935, -3.42], [5.804, 5.804, -3.42], [1.935, 1.935, -3.42], [1.935, 5.804, -3.42], [5.804, 3.869, -2.052], [5.804, 0.0, -2.052], [1.935, 3.869, -2.052], [1.935, 0.0, -2.052], [0.0, 0.0, -0.684], [0.0, 3.869, -0.684], [3.869, 0.0, -0.684], [3.869, 3.869, -0.684], [0.0, 1.935, 0.684], [0.0, 5.804, 0.684], [3.869, 1.935, 0.684], [3.869, 5.804, 0.684], [1.935, 5.804, 2.052], [1.935, 1.935, 2.052], [5.804, 5.804, 2.052], [5.804, 1.935, 2.052], [1.935, 0.0, 3.42], [1.935, 3.869, 3.42], [5.804, 0.0, 3.42], [5.804, 3.869, 3.42], [3.869, 3.869, 4.788], [3.869, 0.0, 4.788], [7.738, 3.869, 4.788], [7.738, 0.0, 4.788], [3.868, 5.806, 6.181], [3.87, 1.929, 6.173], [7.74, 5.809, 6.173], [7.736, 1.932, 6.18], [1.938, 1.944, 7.518], [5.809, 5.792, 7.519], [1.93, 5.794, 7.524], [5.799, 1.942, 7.524], [5.782, 3.87, 8.908], [1.911, 3.866, 8.908], [1.955, 0.004, 8.923], [5.824, 7.733, 8.926], [0.028, 7.678, 10.258], [3.895, 0.055, 10.257], [3.843, 3.888, 10.255], [7.712, 3.846, 10.258], [3.898, 2.017, 11.735], [0.027, 5.718, 11.737], [3.85, 5.785, 11.871], [7.722, 1.955, 11.876], [5.924, 7.615, 12.781], [2.055, 0.122, 12.784], [1.82, 3.829, 13.069], [5.687, 3.906, 13.07], [4.355, 0.653, 14.814], [0.482, 7.082, 14.813], [3.06, 5.906, 15.622], [6.931, 1.828, 15.627], [0.094, 4.582, 15.452], [3.957, 3.152, 15.44], [5.866, 6.637, 15.907], [1.995, 1.09, 15.923], [0.418, 7.016, 17.822], [5.551, 4.402, 17.745], [4.291, 0.702, 17.82], [1.698, 3.338, 17.75], [5.827, 6.787, 19.898], [0.114, 4.751, 19.916], [4.003, 2.955, 19.914], [1.977, 0.923, 19.903], [3.024, 5.794, 19.9], [6.873, 1.947, 19.866], [0.373, 7.063, 21.907], [5.493, 4.403, 22.111], [4.351, 0.665, 22.029], [1.728, 3.236, 22.023]]}, "structure_relaxed_in_r2scan": {"lattice_angstrom": [[7.738, 0.0, 0.0], [0.0, 7.738, 0.0], [3.239, -3.584, 38.177]], "species": ["Au", "Au", "Au", "Au", "Y", "Y", "P", "Y", "Y", "Y", "P", "Y", "P", "P", "P", "Al", "Al", "Al", "Al", "P", "P", "P", "P", "Al", "Al", "Al", "Al", "P", "P", "P", "P", "Al", "Al", "Al", "Al", "P", "P", "P", "P", "Al", "Al", "Al", "Al", "P", "P", "P", "P", "Al", "Al", "Al", "Al", "P", "P", "P", "P", "Al", "Al", "Al", "Al", "P", "P", "P", "P", "Al", "Al", "Al", "Al", "P", "P", "P", "P", "Al", "Al", "Al", "Al", "P", "P", "P", "P", "Y", "Y", "Y", "Y", "P", "P", "Y", "Y", "Au", "Au", "Au", "Au", "Y", "Y", "Y", "Y", "Au", "Au", "Au", "Au", "Y", "Y", "Y", "Y", "Y", "Y"], "cartesian_positions_angstrom": [[6.645, 4.616, -14.078], [0.754, 6.592, -13.98], [2.515, 2.608, -14.068], [4.585, 0.496, -14.172], [3.784, 5.512, -13.779], [7.518, 1.761, -14.017], [4.995, 2.884, -13.331], [2.016, 0.138, -11.775], [1.705, 3.88, -11.578], [5.765, 7.62, -11.559], [3.659, 5.806, -10.832], [5.705, 3.922, -11.008], [-0.017, 1.872, -10.448], [0.036, 5.882, -10.4], [3.828, 1.846, -10.277], [1.944, 5.846, -9.002], [1.92, 1.882, -8.876], [5.777, 1.823, -8.866], [5.99, 5.935, -8.827], [5.81, 3.875, -7.615], [1.939, 3.891, -7.599], [5.825, 7.754, -7.406], [1.94, 7.703, -7.516], [3.868, 3.872, -6.204], [3.843, -0.001, -6.127], [0.01, 3.876, -6.202], [0.047, -0.007, -6.114], [3.869, 5.804, -4.788], [3.869, 1.935, -4.788], [0.0, 5.804, -4.788], [0.0, 1.935, -4.788], [5.804, 1.935, -3.42], [5.804, 5.804, -3.42], [1.935, 1.935, -3.42], [1.935, 5.804, -3.42], [5.804, 3.869, -2.052], [5.804, 0.0, -2.052], [1.935, 3.869, -2.052], [1.935, 0.0, -2.052], [0.0, 0.0, -0.684], [0.0, 3.869, -0.684], [3.869, 0.0, -0.684], [3.869, 3.869, -0.684], [0.0, 1.935, 0.684], [0.0, 5.804, 0.684], [3.869, 1.935, 0.684], [3.869, 5.804, 0.684], [1.935, 5.804, 2.052], [1.935, 1.935, 2.052], [5.804, 5.804, 2.052], [5.804, 1.935, 2.052], [1.935, 0.0, 3.42], [1.935, 3.869, 3.42], [5.804, 0.0, 3.42], [5.804, 3.869, 3.42], [3.869, 3.869, 4.788], [3.869, 0.0, 4.788], [7.738, 3.869, 4.788], [7.738, 0.0, 4.788], [3.87, 5.804, 6.164], [3.869, 1.93, 6.159], [7.738, 5.808, 6.158], [7.739, 1.934, 6.164], [1.938, 1.944, 7.534], [5.808, 5.793, 7.534], [1.931, 5.791, 7.533], [5.8, 1.945, 7.533], [5.784, 3.869, 8.902], [1.914, 3.868, 8.902], [1.961, -0.002, 8.905], [5.83, 7.738, 8.905], [0.033, 7.672, 10.261], [3.902, 0.061, 10.261], [3.845, 3.899, 10.275], [7.714, 3.835, 10.276], [3.899, 2.018, 11.723], [0.03, 5.714, 11.726], [3.861, 5.812, 11.81], [7.73, 1.923, 11.808], [5.933, 7.637, 12.82], [2.062, 0.097, 12.822], [1.811, 3.72, 13.192], [5.68, 4.011, 13.196], [4.311, 0.634, 14.799], [0.439, 7.108, 14.8], [3.058, 5.876, 15.702], [6.934, 1.859, 15.721], [0.108, 4.592, 15.507], [3.967, 3.139, 15.494], [5.852, 6.605, 15.829], [1.98, 1.123, 15.84], [0.388, 6.966, 17.836], [5.54, 4.416, 17.77], [4.273, 0.732, 17.825], [1.716, 3.323, 17.778], [5.826, 6.818, 19.972], [0.141, 4.745, 19.978], [4.035, 2.952, 19.974], [1.964, 0.901, 19.934], [3.02, 5.809, 19.935], [6.866, 1.911, 19.87], [0.386, 7.082, 21.948], [5.532, 4.415, 22.108], [4.358, 0.707, 22.068], [1.764, 3.22, 22.035]]}}, {"contact_face": "(100)", "contact_strains_percent": [1.1, -4.8], "area_angstrom2": 59.9, "formula": "Al32Au17P37Y26", "electron_barrier_eV": 0.19, "hole_barrier_eV": 2.06, "interface_energy_J_per_m2": -0.65, "rough_electron_barriers_at_the_semiconductors_upper_and_lower_faces_from_the_field_in_its_middle_eV": [0.05, 0.34], "depth_of_the_deepest_atom_whose_bonding_differs_from_the_bulks_angstrom": 4.2, "k_mesh": [4, 4, 1], "largest_force_eV_per_angstrom": 0.114, "relaxation_settled": true, "thickest_mixed_layer_angstrom": 2.6, "contact_atoms": 43, "contact_atoms_over_3.6_angstrom_from_the_semiconductors": 25, "structure_from_the_learned_potential": {"lattice_angstrom": [[7.738, 0.0, 0.0], [0.0, 7.738, 0.0], [3.524, -4.166, 41.103]], "species": ["Y", "Y", "Au", "Au", "Au", "Au", "Au", "Y", "Y", "P", "Y", "Y", "P", "P", "P", "Al", "Al", "Y", "Al", "P", "P", "P", "P", "Al", "Al", "Al", "Al", "Al", "P", "P", "P", "P", "Al", "Al", "Al", "Al", "P", "P", "P", "P", "Al", "Al", "Al", "Al", "P", "P", "P", "P", "Al", "Al", "Al", "Al", "P", "P", "P", "P", "Al", "Al", "Al", "Al", "P", "P", "P", "P", "Al", "Al", "Al", "Al", "P", "P", "P", "P", "Al", "Al", "Al", "Al", "P", "P", "P", "P", "Y", "Y", "Y", "Y", "Au", "P", "Y", "Au", "Au", "Au", "Y", "Y", "Y", "Y", "Au", "Au", "Y", "Y", "Au", "Au", "Y", "Y", "Y", "Y", "Au", "Au", "Y", "Y", "Au", "Au", "Y", "Y"], "cartesian_positions_angstrom": [[1.926, 5.257, -14.862], [5.8, 5.298, -14.913], [3.79, 7.652, -14.802], [0.068, 7.591, -14.694], [3.942, 2.939, -14.077], [-0.049, 3.001, -14.173], [3.882, 5.67, -12.711], [5.79, 7.991, -12.334], [1.923, 7.92, -12.044], [3.872, 2.114, -11.721], [1.968, 3.923, -11.085], [5.838, 3.924, -11.12], [0.027, 2.172, -11.897], [-0.069, 6.165, -10.312], [3.842, 6.228, -10.2], [5.741, 5.899, -8.726], [1.85, 6.079, -8.823], [4.112, 1.34, -9.1], [6.924, 0.879, -9.638], [5.716, 3.709, -7.805], [1.88, 3.94, -7.673], [2.053, 0.128, -7.358], [5.888, 0.025, -7.391], [3.878, 3.881, -6.245], [3.976, -0.014, -6.026], [-0.099, 3.846, -6.264], [0.071, 0.016, -6.068], [1.256, 1.894, -8.816], [3.869, 5.804, -4.788], [3.869, 1.935, -4.788], [0.0, 5.804, -4.788], [0.0, 1.935, -4.788], [5.804, 1.935, -3.42], [5.804, 5.804, -3.42], [1.935, 1.935, -3.42], [1.935, 5.804, -3.42], [5.804, 3.869, -2.052], [5.804, 0.0, -2.052], [1.935, 3.869, -2.052], [1.935, 0.0, -2.052], [0.0, 0.0, -0.684], [0.0, 3.869, -0.684], [3.869, 0.0, -0.684], [3.869, 3.869, -0.684], [0.0, 1.935, 0.684], [0.0, 5.804, 0.684], [3.869, 1.935, 0.684], [3.869, 5.804, 0.684], [1.935, 5.804, 2.052], [1.935, 1.935, 2.052], [5.804, 5.804, 2.052], [5.804, 1.935, 2.052], [1.935, 0.0, 3.42], [1.935, 3.869, 3.42], [5.804, 0.0, 3.42], [5.804, 3.869, 3.42], [3.869, 3.869, 4.788], [3.869, 0.0, 4.788], [7.738, 3.869, 4.788], [7.738, 0.0, 4.788], [3.877, 5.804, 6.196], [3.878, 1.935, 6.171], [7.726, 5.802, 6.17], [7.729, 1.935, 6.169], [1.934, 1.904, 7.491], [5.804, 1.917, 7.53], [1.917, 5.828, 7.508], [5.818, 5.818, 7.553], [1.918, 3.856, 8.858], [1.91, 0.006, 8.905], [5.825, 3.853, 8.949], [5.82, 0.012, 8.944], [3.826, 3.844, 10.2], [3.849, 7.732, 10.251], [0.054, 3.87, 10.266], [0.013, 0.058, 10.321], [0.036, 5.842, 11.68], [3.814, 1.882, 11.719], [3.849, 5.837, 11.787], [0.033, 1.93, 11.961], [5.741, 3.842, 12.608], [2.039, 3.931, 12.835], [1.976, 7.729, 13.217], [5.656, 0.032, 13.269], [7.583, 5.516, 14.17], [5.148, 2.374, 14.884], [0.032, 2.439, 15.063], [2.838, 2.71, 15.452], [3.668, 7.412, 15.786], [7.344, 7.472, 16.138], [5.391, 4.97, 16.154], [1.686, 5.314, 16.383], [5.401, 1.487, 17.578], [1.636, 1.324, 17.811], [3.475, 3.715, 18.24], [7.432, 3.642, 18.088], [3.591, 6.477, 19.128], [7.335, 6.474, 19.052], [3.577, 1.516, 20.232], [7.327, 1.522, 20.227], [5.455, 3.834, 20.572], [1.569, 3.798, 20.627], [5.456, 7.643, 21.934], [1.582, 7.672, 21.891], [3.516, 5.366, 22.31], [7.388, 5.373, 22.312], [3.537, 2.609, 23.416], [7.36, 2.617, 23.412], [3.505, 7.546, 24.293], [7.399, 7.552, 24.305], [5.463, 5.347, 24.952], [1.568, 5.293, 24.912]]}, "structure_relaxed_in_r2scan": {"lattice_angstrom": [[7.738, 0.0, 0.0], [0.0, 7.738, 0.0], [3.516, -4.137, 41.155]], "species": ["Y", "Y", "Au", "Au", "Au", "Au", "Au", "Y", "Y", "P", "Y", "Y", "P", "P", "P", "Al", "Al", "Y", "Al", "P", "P", "P", "P", "Al", "Al", "Al", "Al", "Al", "P", "P", "P", "P", "Al", "Al", "Al", "Al", "P", "P", "P", "P", "Al", "Al", "Al", "Al", "P", "P", "P", "P", "Al", "Al", "Al", "Al", "P", "P", "P", "P", "Al", "Al", "Al", "Al", "P", "P", "P", "P", "Al", "Al", "Al", "Al", "P", "P", "P", "P", "Al", "Al", "Al", "Al", "P", "P", "P", "P", "Y", "Y", "Y", "Y", "Au", "P", "Y", "Au", "Au", "Au", "Y", "Y", "Y", "Y", "Au", "Au", "Y", "Y", "Au", "Au", "Y", "Y", "Y", "Y", "Au", "Au", "Y", "Y", "Au", "Au", "Y", "Y"], "cartesian_positions_angstrom": [[1.923, 5.27, -14.845], [5.841, 5.297, -14.906], [3.81, 7.633, -14.837], [0.078, 7.57, -14.767], [3.94, 2.931, -14.044], [-0.039, 2.92, -14.122], [3.926, 5.696, -12.732], [5.862, 8.008, -12.413], [1.936, 7.94, -12.121], [3.918, 2.122, -11.728], [2.014, 3.972, -11.108], [5.853, 3.997, -11.178], [0.066, 2.218, -11.801], [-0.055, 6.179, -10.305], [3.843, 6.199, -10.209], [5.749, 5.89, -8.714], [1.86, 6.058, -8.808], [4.159, 1.248, -9.186], [7.012, 0.833, -9.703], [5.706, 3.707, -7.794], [1.84, 3.941, -7.645], [2.039, 0.138, -7.367], [5.893, 0.03, -7.386], [3.86, 3.878, -6.271], [3.975, -0.012, -6.048], [-0.124, 3.854, -6.272], [0.07, 0.011, -6.08], [1.326, 1.9, -8.864], [3.869, 5.804, -4.788], [3.869, 1.935, -4.788], [0.0, 5.804, -4.788], [0.0, 1.935, -4.788], [5.804, 1.935, -3.42], [5.804, 5.804, -3.42], [1.935, 1.935, -3.42], [1.935, 5.804, -3.42], [5.804, 3.869, -2.052], [5.804, 0.0, -2.052], [1.935, 3.869, -2.052], [1.935, 0.0, -2.052], [0.0, 0.0, -0.684], [0.0, 3.869, -0.684], [3.869, 0.0, -0.684], [3.869, 3.869, -0.684], [0.0, 1.935, 0.684], [0.0, 5.804, 0.684], [3.869, 1.935, 0.684], [3.869, 5.804, 0.684], [1.935, 5.804, 2.052], [1.935, 1.935, 2.052], [5.804, 5.804, 2.052], [5.804, 1.935, 2.052], [1.935, 0.0, 3.42], [1.935, 3.869, 3.42], [5.804, 0.0, 3.42], [5.804, 3.869, 3.42], [3.869, 3.869, 4.788], [3.869, 0.0, 4.788], [7.738, 3.869, 4.788], [7.738, 0.0, 4.788], [3.882, 5.805, 6.179], [3.882, 1.935, 6.157], [7.728, 5.802, 6.155], [7.728, 1.934, 6.15], [1.934, 1.898, 7.494], [5.808, 1.921, 7.545], [1.92, 5.835, 7.516], [5.822, 5.817, 7.569], [1.925, 3.853, 8.825], [1.902, 0.011, 8.9], [5.837, 3.854, 8.944], [5.825, 0.015, 8.93], [3.822, 3.836, 10.183], [3.852, 7.737, 10.241], [0.082, 3.867, 10.275], [0.005, 0.052, 10.354], [0.059, 5.826, 11.666], [3.812, 1.883, 11.681], [3.848, 5.831, 11.708], [0.031, 1.925, 11.959], [5.737, 3.866, 12.578], [2.049, 3.94, 12.844], [1.946, 7.706, 13.282], [5.581, 0.027, 13.375], [7.567, 5.492, 14.163], [5.132, 2.433, 14.851], [0.0, 2.436, 15.029], [2.818, 2.641, 15.427], [3.58, 7.383, 15.822], [7.394, 7.468, 16.142], [5.382, 4.985, 16.126], [1.676, 5.227, 16.377], [5.411, 1.494, 17.531], [1.602, 1.414, 17.829], [3.546, 3.713, 18.236], [7.382, 3.659, 18.102], [3.581, 6.491, 19.128], [7.327, 6.476, 19.052], [3.537, 1.512, 20.291], [7.359, 1.519, 20.276], [5.464, 3.781, 20.564], [1.576, 3.82, 20.608], [5.46, 7.67, 22.001], [1.574, 7.649, 21.965], [3.552, 5.382, 22.265], [7.352, 5.376, 22.279], [3.547, 2.622, 23.42], [7.344, 2.62, 23.432], [3.508, 7.542, 24.34], [7.404, 7.545, 24.378], [5.473, 5.357, 25.026], [1.566, 5.285, 24.983]]}}, {"contact_face": "(110)", "contact_strains_percent": [1.1, 1.0], "area_angstrom2": 89.8, "formula": "Al47Au17P54Y28", "electron_barrier_eV": 0.12, "hole_barrier_eV": 2.14, "interface_energy_J_per_m2": -0.52, "depth_of_the_deepest_atom_whose_bonding_differs_from_the_bulks_angstrom": 3.8, "k_mesh": [4, 2, 1], "largest_force_eV_per_angstrom": 0.076, "relaxation_settled": true, "thickest_mixed_layer_angstrom": 2.2, "contact_atoms": 45, "contact_atoms_over_3.6_angstrom_from_the_semiconductors": 17, "structure_from_the_learned_potential": {"lattice_angstrom": [[7.738, 0.0, 0.0], [0.0, 11.608, 0.0], [-0.006, 0.977, 35.074]], "species": ["Au", "Au", "Y", "Y", "Au", "Y", "Au", "Y", "Au", "Au", "Y", "Y", "P", "P", "Y", "Y", "P", "P", "Y", "P", "P", "Y", "Al", "Al", "Al", "Al", "P", "P", "Al", "P", "P", "P", "P", "Al", "Al", "Al", "Al", "Al", "Al", "P", "P", "P", "P", "P", "P", "Al", "Al", "Al", "Al", "Al", "Al", "P", "P", "P", "P", "P", "P", "Al", "Al", "Al", "Al", "Al", "Al", "P", "P", "P", "P", "P", "P", "Al", "Al", "Al", "Al", "Al", "Al", "P", "P", "P", "P", "P", "P", "Al", "Al", "Al", "Al", "Al", "Al", "P", "P", "P", "P", "P", "P", "Al", "Al", "Al", "Al", "Al", "Al", "P", "P", "P", "P", "P", "P", "Al", "Al", "Al", "Al", "Al", "Al", "Y", "Y", "Y", "Y", "P", "P", "P", "P", "P", "P", "Y", "Y", "Au", "Au", "Au", "Y", "Y", "Y", "Y", "Au", "Au", "Au", "Au", "Au", "Au", "Y", "Y", "Y", "Y", "Y", "Y", "Y", "Y", "Au", "Au"], "cartesian_positions_angstrom": [[1.963, 0.852, -14.197], [5.781, 0.853, -14.194], [3.87, 7.089, -14.104], [7.739, 7.066, -14.059], [1.988, 9.43, -13.804], [3.871, 3.145, -13.676], [5.757, 9.431, -13.803], [7.739, 3.263, -13.556], [2.01, 5.214, -12.391], [5.732, 5.21, -12.387], [0.006, 11.365, -12.281], [3.874, 11.456, -12.1], [1.871, 1.961, -11.551], [5.874, 1.959, -11.553], [1.911, 8.149, -11.107], [5.822, 8.15, -11.108], [0.0, 6.052, -10.532], [3.87, 6.066, -10.396], [3.875, 3.249, -10.025], [3.866, 9.807, -9.86], [-0.004, 9.972, -9.954], [7.739, 1.892, -9.299], [1.838, 5.824, -8.953], [5.904, 5.825, -8.954], [1.859, 9.762, -8.492], [5.872, 9.762, -8.492], [1.904, 3.764, -7.785], [5.841, 3.766, -7.784], [3.864, 0.498, -8.994], [5.816, 7.678, -7.457], [1.923, 7.678, -7.458], [5.839, 0.216, -7.47], [1.896, 0.216, -7.471], [3.867, 0.032, -6.073], [3.872, 3.842, -6.266], [3.869, 7.722, -6.117], [-0.003, 0.003, -6.067], [0.002, 3.88, -6.235], [0.001, 7.722, -6.1], [3.869, 1.935, -4.788], [3.869, 5.804, -4.788], [3.869, 9.673, -4.788], [0.0, 1.935, -4.788], [0.0, 5.804, -4.788], [0.0, 9.673, -4.788], [5.804, 9.673, -3.42], [5.804, 1.935, -3.42], [5.804, 5.804, -3.42], [1.935, 9.673, -3.42], [1.935, 1.935, -3.42], [1.935, 5.804, -3.42], [5.804, 11.608, -2.052], [5.804, 3.869, -2.052], [5.804, 7.738, -2.052], [1.935, 11.608, -2.052], [1.935, 3.869, -2.052], [1.935, 7.738, -2.052], [0.0, 7.738, -0.684], [0.0, 0.0, -0.684], [0.0, 3.869, -0.684], [3.869, 7.738, -0.684], [3.869, 0.0, -0.684], [3.869, 3.869, -0.684], [0.0, 9.673, 0.684], [0.0, 1.935, 0.684], [0.0, 5.804, 0.684], [3.869, 9.673, 0.684], [3.869, 1.935, 0.684], [3.869, 5.804, 0.684], [1.935, 5.804, 2.052], [1.935, 9.673, 2.052], [1.935, 1.935, 2.052], [5.804, 5.804, 2.052], [5.804, 9.673, 2.052], [5.804, 1.935, 2.052], [1.935, 7.738, 3.42], [1.935, 11.608, 3.42], [1.935, 3.869, 3.42], [5.804, 7.738, 3.42], [5.804, 11.608, 3.42], [5.804, 3.869, 3.42], [3.869, 3.869, 4.788], [3.869, 7.738, 4.788], [3.869, 0.0, 4.788], [7.738, 3.869, 4.788], [7.738, 7.738, 4.788], [7.738, 0.0, 4.788], [3.867, 5.801, 6.202], [3.87, 9.673, 6.136], [3.869, 1.937, 6.177], [7.736, 5.801, 6.205], [7.74, 9.672, 6.131], [7.738, 1.939, 6.177], [1.933, 9.644, 7.45], [5.809, 9.643, 7.45], [5.805, 1.958, 7.537], [1.934, 1.959, 7.537], [5.8, 5.787, 7.594], [1.935, 5.788, 7.594], [1.915, 11.55, 8.87], [5.815, 11.549, 8.868], [5.806, 7.812, 8.932], [1.93, 7.813, 8.932], [1.935, 3.832, 9.024], [5.794, 3.832, 9.024], [7.733, 0.672, 10.048], [3.866, 0.628, 10.006], [-0.0, 7.13, 10.179], [7.734, 4.533, 10.248], [3.868, 7.135, 10.162], [3.865, 4.563, 10.264], [1.929, 9.783, 11.311], [5.794, 9.783, 11.311], [1.97, 2.309, 11.738], [5.752, 2.311, 11.741], [7.728, 8.05, 12.358], [3.86, 8.027, 12.36], [7.735, 0.127, 12.365], [3.863, 0.114, 12.322], [7.731, 4.032, 12.615], [3.86, 4.094, 12.664], [1.912, 6.084, 13.089], [5.809, 6.084, 13.091], [5.753, 11.536, 13.981], [1.978, 11.532, 13.983], [-0.003, 5.072, 15.217], [3.868, 9.292, 14.88], [7.734, 9.602, 14.812], [7.734, 2.078, 14.964], [3.865, 1.443, 15.581], [5.23, 4.079, 15.632], [2.502, 4.081, 15.627], [1.685, 7.37, 15.768], [6.043, 7.368, 15.766], [6.195, 11.784, 16.88], [1.541, 11.79, 16.884], [7.732, 6.087, 17.882], [3.864, 6.168, 17.39], [5.818, 3.053, 18.252], [1.913, 3.055, 18.249], [5.864, 9.123, 18.081], [1.869, 9.122, 18.08], [7.736, 11.718, 19.364], [3.866, 11.75, 19.237], [5.632, 5.904, 19.782], [2.101, 5.903, 19.778]]}, "structure_relaxed_in_r2scan": {"lattice_angstrom": [[7.738, 0.0, 0.0], [0.0, 11.608, 0.0], [-0.005, 0.873, 35.012]], "species": ["Au", "Au", "Y", "Y", "Au", "Y", "Au", "Y", "Au", "Au", "Y", "Y", "P", "P", "Y", "Y", "P", "P", "Y", "P", "P", "Y", "Al", "Al", "Al", "Al", "P", "P", "Al", "P", "P", "P", "P", "Al", "Al", "Al", "Al", "Al", "Al", "P", "P", "P", "P", "P", "P", "Al", "Al", "Al", "Al", "Al", "Al", "P", "P", "P", "P", "P", "P", "Al", "Al", "Al", "Al", "Al", "Al", "P", "P", "P", "P", "P", "P", "Al", "Al", "Al", "Al", "Al", "Al", "P", "P", "P", "P", "P", "P", "Al", "Al", "Al", "Al", "Al", "Al", "P", "P", "P", "P", "P", "P", "Al", "Al", "Al", "Al", "Al", "Al", "P", "P", "P", "P", "P", "P", "Al", "Al", "Al", "Al", "Al", "Al", "Y", "Y", "Y", "Y", "P", "P", "P", "P", "P", "P", "Y", "Y", "Au", "Au", "Au", "Y", "Y", "Y", "Y", "Au", "Au", "Au", "Au", "Au", "Au", "Y", "Y", "Y", "Y", "Y", "Y", "Y", "Y", "Au", "Au"], "cartesian_positions_angstrom": [[1.908, 0.878, -14.192], [5.83, 0.877, -14.191], [3.87, 7.123, -14.122], [7.739, 7.031, -13.968], [1.932, 9.39, -13.903], [3.87, 3.09, -13.725], [5.806, 9.389, -13.903], [7.741, 3.236, -13.392], [2.138, 5.262, -12.406], [5.604, 5.261, -12.406], [-0.0, 11.192, -12.322], [3.869, 11.24, -12.303], [1.9, 1.715, -11.52], [5.837, 1.72, -11.523], [1.925, 8.132, -11.083], [5.812, 8.132, -11.082], [-0.001, 6.026, -10.525], [3.868, 6.1, -10.357], [3.867, 3.259, -10.208], [3.868, 9.88, -9.853], [-0.001, 9.979, -9.899], [7.735, 1.724, -9.341], [1.841, 5.807, -8.959], [5.894, 5.807, -8.959], [1.873, 9.787, -8.484], [5.863, 9.788, -8.484], [1.901, 3.759, -7.783], [5.836, 3.759, -7.783], [3.866, 0.603, -9.085], [5.814, 7.685, -7.472], [1.923, 7.684, -7.472], [5.821, 0.224, -7.451], [1.915, 0.222, -7.451], [3.869, 0.03, -6.081], [3.869, 3.842, -6.312], [3.868, 7.718, -6.134], [-0.001, 0.008, -6.077], [-0.0, 3.878, -6.28], [-0.001, 7.724, -6.12], [3.869, 1.935, -4.788], [3.869, 5.804, -4.788], [3.869, 9.673, -4.788], [0.0, 1.935, -4.788], [0.0, 5.804, -4.788], [0.0, 9.673, -4.788], [5.804, 9.673, -3.42], [5.804, 1.935, -3.42], [5.804, 5.804, -3.42], [1.935, 9.673, -3.42], [1.935, 1.935, -3.42], [1.935, 5.804, -3.42], [5.804, 11.608, -2.052], [5.804, 3.869, -2.052], [5.804, 7.738, -2.052], [1.935, 11.608, -2.052], [1.935, 3.869, -2.052], [1.935, 7.738, -2.052], [0.0, 7.738, -0.684], [0.0, 0.0, -0.684], [0.0, 3.869, -0.684], [3.869, 7.738, -0.684], [3.869, 0.0, -0.684], [3.869, 3.869, -0.684], [0.0, 9.673, 0.684], [0.0, 1.935, 0.684], [0.0, 5.804, 0.684], [3.869, 9.673, 0.684], [3.869, 1.935, 0.684], [3.869, 5.804, 0.684], [1.935, 5.804, 2.052], [1.935, 9.673, 2.052], [1.935, 1.935, 2.052], [5.804, 5.804, 2.052], [5.804, 9.673, 2.052], [5.804, 1.935, 2.052], [1.935, 7.738, 3.42], [1.935, 11.608, 3.42], [1.935, 3.869, 3.42], [5.804, 7.738, 3.42], [5.804, 11.608, 3.42], [5.804, 3.869, 3.42], [3.869, 3.869, 4.788], [3.869, 7.738, 4.788], [3.869, 0.0, 4.788], [7.738, 3.869, 4.788], [7.738, 7.738, 4.788], [7.738, 0.0, 4.788], [3.868, 5.803, 6.183], [3.868, 9.674, 6.132], [3.868, 1.938, 6.18], [7.737, 5.804, 6.184], [7.737, 9.673, 6.131], [7.737, 1.939, 6.18], [1.933, 9.639, 7.471], [5.803, 9.639, 7.471], [5.802, 1.954, 7.565], [1.933, 1.954, 7.565], [5.801, 5.799, 7.579], [1.934, 5.799, 7.579], [1.926, 11.542, 8.874], [5.806, 11.541, 8.874], [5.802, 7.797, 8.908], [1.932, 7.797, 8.908], [1.937, 3.858, 8.993], [5.796, 3.858, 8.993], [7.735, 0.723, 10.022], [3.866, 0.719, 9.994], [-0.002, 7.108, 10.159], [7.736, 4.5, 10.244], [3.867, 7.113, 10.156], [3.866, 4.514, 10.26], [1.932, 9.74, 11.343], [5.799, 9.74, 11.343], [1.967, 2.259, 11.802], [5.764, 2.259, 11.802], [7.734, 8.019, 12.316], [3.865, 8.003, 12.325], [7.735, 0.049, 12.314], [3.865, 0.032, 12.292], [7.734, 4.015, 12.605], [3.865, 4.06, 12.648], [1.927, 6.093, 13.044], [5.802, 6.093, 13.044], [5.769, 11.53, 13.958], [1.962, 11.53, 13.959], [-0.004, 5.12, 15.131], [3.865, 9.301, 14.864], [7.734, 9.565, 14.796], [7.734, 2.101, 15.02], [3.865, 1.551, 15.454], [5.238, 4.158, 15.658], [2.492, 4.158, 15.656], [1.724, 7.358, 15.733], [6.005, 7.357, 15.733], [6.081, 11.728, 16.798], [1.645, 11.73, 16.798], [7.734, 6.08, 17.795], [3.864, 6.233, 17.407], [5.808, 3.099, 18.26], [1.922, 3.098, 18.259], [5.873, 9.1, 18.12], [1.856, 9.101, 18.12], [7.733, 11.787, 19.201], [3.865, 11.803, 19.07], [5.697, 5.804, 19.754], [2.031, 5.804, 19.754]]}}], "notes_on_the_results": {"notes": ["in cells 1, 2 and 3 the two interfaces together are rich in the semiconductor's anions, as the search could choose among a face's endings and add atoms; a real contact with fewer to draw on could have another barrier", "at electron barriers under 0.04 eV the Fermi level is inside r²SCAN's own conduction band, whose electrons may hold the barrier up", "in all of its cells the two crystals have mixed, so the interface isn't abrupt: the barrier there is that of the mixed layer found, and not of the contact's own crystal and face, and the interface energy includes the heat of that reaction, as far as this thin cell and short search let it go", "the search could add or remove atoms at the chemical potentials given, as if from a reservoir, and the interface energy includes what that gained; had the two crystals been their only source, with pure elements left over, the same cells would give 0.12 J/m², or less if those elements reacted in turn"]}, "run_times": ["structure search with the learned potential PET-MAD, 3 runs (105 to 146 atoms): 435 to 623 s each on 16 vCPUs (AMD EPYC).", "r²SCAN relaxation in our DFT code, 3 runs (105 to 146 atoms): 92 to 386 s each on 16 vCPUs (AMD EPYC, Intel Xeon).", "r²SCAN single point in our DFT code (105 atoms): 409 s on 16 vCPUs (Intel Xeon).", "r²SCAN single point in our DFT code, 2 runs (112 to 146 atoms): 117 to 130 s each on 16 vCPUs (AMD EPYC, Intel Xeon)."]}